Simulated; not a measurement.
{"formula": "EuGdAl3O7", "space_group": "P2_1", "property": "refractive index and optical absorption", "method": {"name": "r²SCAN by independent particles, moved to HSE06's gap, without excitons, local fields, phonons or spin–orbit coupling", "program": "dft", "known_error": "We have no test on magnets, and in our tests on 54 other crystals with direct gaps over 1.2 eV, it missed the refractive index measured below the gap by 3% on average."}, "notes": ["The onsets share the error of HSE06's gap. In our tests on three rock-salt chalcogenides of divalent europium, HSE06's gap was 1 to 1.5 eV narrower than the measured one, and we have no test on its other compounds.", "The remaining notes are on the crystal's structure and ground state.", "r²SCAN can make the volume of a compound of divalent Eu 5% too small.", "r²SCAN puts europium's filled 4f states too high, so the real gap may be much wider than r²SCAN's.", "r²SCAN can choose the wrong magnetic order, or give one to a crystal that really has none."], "caution": "Some of these results are doubtful; see the notes after them.", "structure": {"cell": {"a": 5.129, "b": 7.788, "c": 7.82, "beta": 90.61}, "sites": [["Eu", "2a", 0.0094, 0, 0.0863], ["Gd", "2a", 0.0105, 0.3274, 0.4063], ["Al", "2a", 0.4591, 0.522, 0.5971], ["Al", "2a", 0.4628, 0.8087, 0.8833], ["Al", "2a", 0.4966, 0.1648, 0.7461], ["O", "2a", 0.2011, 0.3051, 0.1345], ["O", "2a", 0.203, 0.0227, 0.41], ["O", "2a", 0.2884, 0.5797, 0.4071], ["O", "2a", 0.2978, 0.9978, 0.8194], ["O", "2a", 0.3087, 0.3239, 0.6421], ["O", "2a", 0.3176, 0.6651, 0.7395], ["O", "2a", 0.3325, 0.757, 0.0829]], "relaxed_in": "r²SCAN", "starting_structure": "a guess, made by putting other elements into another crystal's structure, and relaxing or resizing it with learned potentials"}, "values": {"refractive_index_at_long_wavelengths": 1.81, "electronic_permittivity": 3.29, "refractive_index_at_589_nm": 2.06, "refractive_index_at_589_nm_by_polarisation": {"along a": 1.93, "along b": 2.05, "along c": 2.18}, "birefringence_at_long_wavelengths": 0.06, "birefringence_at_589_nm": 0.249, "abbe_number": null, "onset_of_direct_absorption_at_1_per_μm_eV": 2.18, "onset_above_band_gap_eV": 0.17, "onset_of_direct_absorption_at_10_per_μm_eV": 2.29, "direct_absorption_at_589_nm_per_μm": 0.47, "efficiency_of_an_ideal_solar_cell_0.5_μm_thick_by_direct_absorption_percent": 16.0}, "ground_state": {"method": "r²SCAN", "program": "dft", "energy_above_hull_meV_per_atom": 8, "magnetic_order": "ferrimagnetic"}, "notes_on_the_results": {"notes": ["Every transition is moved up by 1.77 eV, which makes the least direct gap 2.02 eV, as in HSE06. That is also its band gap, to within 0.02 eV.", "The transition across r²SCAN's least direct gap, at Γ, is forbidden or nearly so: its Kane energy 2|p|²/m is under 0.01 eV. No transition at that point up to 3.0 eV higher has a mean Kane energy of 1 eV.", "The polarisations' onsets lie close together: their spread, from where one reaches 1 per μm to where all do, is 0.01 eV.", "Up to 9 eV, the mean ε₂, smoothed by 0.1 eV, has peaks of 2.1 at 2.4 eV, 0.51 at 3.8 eV and 0.30 at 5.2 eV.", "Light of 589 nm lies above the direct gap, so the index there is the real part of a complex one, which we haven't tested and which can change fast with the wavelength. The mean index doesn't rise from 656 nm to 486, where it is 1.93 and 1.29, so it has no Abbe number.", "Sunlight (AM1.5G) offers 14.5 mA/cm² above the band gap of 2.00 eV, of which a film 500 nm thick on a mirror, with no reflection at its front, absorbs 10.3. With only the radiative loss of a perfect absorber with that gap, a film's efficiency would be 16.0%. That is as uncertain as the absorption near the edge.", "The shift exceeds the gap that it corrects, so the strength of the absorption near the edge is uncertain. Where that absorption is strong, the index is uncertain too, even at long wavelengths. In a magnet one shift for all transitions is crude, and those within an ion's own shell, which colour many such crystals, are missing. r²SCAN misplaces the f levels of Eu and Gd, so the transitions from or to them are unreliable."]}, "run_times": {"this_property": ["HSE06 single point with band energies (24 atoms, 24 k-points, bands at 4 k-points, spin-polarised): 2.8 min on 16 vCPUs (Intel Xeon).", "r²SCAN single point with independent-particle optics (24 atoms, 300 k-points, 150-point k-mesh for the optics, 203 bands, k·p interpolation between the k-points, spin-polarised): 4.2 min on 16 vCPUs (Intel Xeon).", "r²SCAN single point with independent-particle optics (24 atoms, 300 k-points, 1 k-point for the optics, 76 empty bands, spin-polarised): 5.5 min on 16 vCPUs (Intel Xeon).", "Together these used 3.3 vCPU-hours."]}}